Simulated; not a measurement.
{"material": "amorphous Tb₀.₇P₀.₃O₁.₁N₀.₄₇ on GaN", "family": "amorphous insulators on GaN and silicon carbide", "design": {"channel": "GaN", "host": "Tb", "guest": "P", "share": 0.3, "nitrogen": 0.3}, "what": "one periodic stack of amorphous Tb₀.₇P₀.₃O₁.₁N₀.₄₇ and GaN(0001), with two interfaces", "formula": "Ga120Tb30H18N143O52P13", "method": "Quenched from the melt with the learned potential PET-MAD, and partly relaxed in r²SCAN (our DFT code) with the channel's inner planes held. The barriers use this stack's line-up, HSE06 edges for the channel, and dielectric-dependent PBE0 edges for the vibrating glass. The channel is two mirrored halves, whose backs are capped with hydrogen and face each other across a gap.", "check_against_measurements": {"summary": "Barriers for holes were compared with 18 photoemission values from three groups, mostly of simple oxides on GaN. A change of insulator within one group's values was 0.63 eV off, against 1.03 eV for predicting no change, but among the metal oxides alone it was hardly better than predicting no change. Barriers for electrons failed the same check (1.6 eV off, no better than no change), and oxynitrides, the interface's own dipole and the other properties are unchecked.", "properties": {"barrier for holes": {"bar": "missed, with an error in a change of 0.63 eV, where 0.5 was allowed and predicting no change gives 1.03", "least_change_taken_as_resolved": "0.65 eV"}}, "failed": {"barrier for electrons": "an error in a change of 1.63 eV, against a bar of 0.50 and 1.60 for predicting no change"}}, "known_limit": "Against 12 measured cases on GaN and SiC, ten of this method's conduction edges were within about 0.8 eV, as often high as low. MgO's was about 3 eV too low, and that of an oxide of Al and Ti 1.5 eV too high. So a change in the barrier for electrons between insulators was no better than predicting none. Where our DFT code holds a lanthanide's 4f shell in the core, it uses pslibrary's PAW files with an added f projector. That projector was set by agreement with VASP, so a repeat in VASP isn't wholly independent.", "caveats": ["The learned potential treated Tb as Y. DFT has Tb with its 4f shell in the core, so the edges leave out any 4f levels.", "By our own rule, a cell is partly crystallised if its cations' strongest Bragg peak is over half a perfect crystal's. Glassy ones have 0.15 to 0.4 of it, and some lie between.", "The hybrid's gaps of these glasses can miss those of real films by about 2 eV either way. Silica's is 9.9 eV against a measured 8.9 (Afanas'ev and Stesmans, 2000), and MgO's barriers on GaN are 2.3 eV for holes and 0.1 for electrons, against a measured 1.2 and 2.8 (Supardan and colleagues, 2019)."], "quench_ps": 13.8, "partly_crystallised": false, "strongest_bragg_peak_of_the_cations": 0.244, "barriers_ev": {"electrons": 2.131, "holes": -0.501}, "r2scan_gap_at_one_k_point_ev": 1.08, "largest_force_left_ev_angstrom": 0.078, "structure_from_learned_potential": {"lattice_angstrom": [[9.567, 5.524, 0.0], [-9.567, 5.524, 0.0], [0.0, 0.0, 47.06]], "sites_fractional": [["Ga", 0.9969, 0.4928, 0.5938], ["Ga", 0.1641, 0.8233, 0.6005], ["Ga", 0.9949, 0.9972, 0.5983], ["Ga", 0.1632, 0.3341, 0.5956], ["Ga", 0.3339, 0.6688, 0.5933], ["Ga", 0.3332, 0.1615, 0.598], ["Ga", 0.4996, 0.5055, 0.5981], ["Ga", 0.6629, 0.8274, 0.5975], ["Ga", 0.5213, 0.0061, 0.597], ["Ga", 0.6669, 0.3365, 0.5873], ["Ga", 0.8317, 0.6676, 0.597], ["Ga", 0.81, 0.1576, 0.5971], ["N", 0.1626, 0.6606, 0.5822], ["N", 0.3386, 0.9958, 0.5857], ["N", 0.167, 0.166, 0.5849], ["N", 0.3294, 0.4973, 0.5819], ["N", 0.5025, 0.8353, 0.5814], ["N", 0.4964, 0.3347, 0.5842], ["N", 0.6653, 0.664, 0.5821], ["N", 0.8294, 0.9983, 0.5839], ["N", 0.6634, 0.1721, 0.5775], ["N", 0.8358, 0.5017, 0.5814], ["N", 0.0019, 0.8344, 0.5838], ["N", 0.99, 0.3211, 0.5831], ["Ga", 0.1666, 0.6672, 0.5408], ["Ga", 0.3344, 0.9986, 0.5427], ["Ga", 0.1661, 0.1658, 0.5419], ["Ga", 0.333, 0.4996, 0.5408], ["Ga", 0.5014, 0.8344, 0.5406], ["Ga", 0.4971, 0.3336, 0.5407], ["Ga", 0.6666, 0.6668, 0.5413], ["Ga", 0.8328, 0.9992, 0.542], ["Ga", 0.6664, 0.1655, 0.5379], ["Ga", 0.8354, 0.5025, 0.5396], ["Ga", 0.0009, 0.8339, 0.5422], ["Ga", 0.9982, 0.3307, 0.5411], ["N", 0.0, 0.5, 0.5274], ["N", 0.1667, 0.8333, 0.5274], ["N", 0.0, 0.0, 0.5274], ["N", 0.1667, 0.3333, 0.5274], ["N", 0.3333, 0.6667, 0.5274], ["N", 0.3333, 0.1667, 0.5274], ["N", 0.5, 0.5, 0.5274], ["N", 0.6667, 0.8333, 0.5274], ["N", 0.5, 0.0, 0.5274], ["N", 0.6667, 0.3333, 0.5274], ["N", 0.8333, 0.6667, 0.5274], ["N", 0.8333, 0.1667, 0.5274], ["Ga", 0.0, 0.5, 0.4858], ["Ga", 0.1667, 0.8333, 0.4858], ["Ga", 0.0, 0.0, 0.4858], ["Ga", 0.1667, 0.3333, 0.4858], ["Ga", 0.3333, 0.6667, 0.4858], ["Ga", 0.3333, 0.1667, 0.4858], ["Ga", 0.5, 0.5, 0.4858], ["Ga", 0.6667, 0.8333, 0.4858], ["Ga", 0.5, 0.0, 0.4858], ["Ga", 0.6667, 0.3333, 0.4858], ["Ga", 0.8333, 0.6667, 0.4858], ["Ga", 0.8333, 0.1667, 0.4858], ["N", 0.1667, 0.6667, 0.4722], ["N", 0.3333, 1.0, 0.4722], ["N", 0.1667, 0.1667, 0.4722], ["N", 0.3333, 0.5, 0.4722], ["N", 0.5, 0.8333, 0.4722], ["N", 0.5, 0.3333, 0.4722], ["N", 0.6667, 0.6667, 0.4722], ["N", 0.8333, 1.0, 0.4722], ["N", 0.6667, 0.1667, 0.4722], ["N", 0.8333, 0.5, 0.4722], ["N", 0.0, 0.8333, 0.4722], ["N", 1.0, 0.3333, 0.4722], ["Ga", 0.1667, 0.6667, 0.4306], ["Ga", 0.3333, 1.0, 0.4306], ["Ga", 0.1667, 0.1667, 0.4306], ["Ga", 0.3333, 0.5, 0.4306], ["Ga", 0.5, 0.8333, 0.4306], ["Ga", 0.5, 0.3333, 0.4306], ["Ga", 0.6667, 0.6667, 0.4306], ["Ga", 0.8333, 1.0, 0.4306], ["Ga", 0.6667, 0.1667, 0.4306], ["Ga", 0.8333, 0.5, 0.4306], ["Ga", 0.0, 0.8333, 0.4306], ["Ga", 1.0, 0.3333, 0.4306], ["N", 0.0, 0.5, 0.417], ["N", 0.1667, 0.8333, 0.417], ["N", 0.0, 0.0, 0.417], ["N", 0.1667, 0.3333, 0.417], ["N", 0.3333, 0.6667, 0.417], ["N", 0.3333, 0.1667, 0.417], ["N", 0.5, 0.5, 0.417], ["N", 0.6667, 0.8333, 0.417], ["N", 0.5, 0.0, 0.417], ["N", 0.6667, 0.3333, 0.417], ["N", 0.8333, 0.6667, 0.417], ["N", 0.8333, 0.1667, 0.417], ["Ga", 0.0, 0.5, 0.3755], ["Ga", 0.1667, 0.8333, 0.3755], ["Ga", 0.0, 0.0, 0.3755], ["Ga", 0.1667, 0.3333, 0.3755], ["Ga", 0.3333, 0.6667, 0.3755], ["Ga", 0.3333, 0.1667, 0.3755], ["Ga", 0.5, 0.5, 0.3755], ["Ga", 0.6667, 0.8333, 0.3755], ["Ga", 0.5, 0.0, 0.3755], ["Ga", 0.6667, 0.3333, 0.3755], ["Ga", 0.8333, 0.6667, 0.3755], ["Ga", 0.8333, 0.1667, 0.3755], ["N", 0.1667, 0.6667, 0.3619], ["N", 0.3333, 1.0, 0.3619], ["N", 0.1667, 0.1667, 0.3619], ["N", 0.3333, 0.5, 0.3619], ["N", 0.5, 0.8333, 0.3619], ["N", 0.5, 0.3333, 0.3619], ["N", 0.6667, 0.6667, 0.3619], ["N", 0.8333, 1.0, 0.3619], ["N", 0.6667, 0.1667, 0.3619], ["N", 0.8333, 0.5, 0.3619], ["N", 0.0, 0.8333, 0.3619], ["N", 1.0, 0.3333, 0.3619], ["H", 0.3333, 1.0, 0.3402], ["H", 0.1667, 0.1667, 0.3402], ["H", 0.3333, 0.5, 0.3402], ["H", 0.5, 0.8333, 0.3402], ["H", 0.6667, 0.6667, 0.3402], ["H", 0.6667, 0.1667, 0.3402], ["H", 0.8333, 0.5, 0.3402], ["H", 0.0, 0.8333, 0.3402], ["H", 1.0, 0.3333, 0.3402], ["Ga", 0.9966, 0.4955, 0.9977], ["Ga", 0.1681, 0.8365, 0.0051], ["Ga", 0.0088, 0.0107, 0.9976], ["Ga", 0.1672, 0.3355, 0.9991], ["Ga", 0.3333, 0.6685, 0.0026], ["Ga", 0.3421, 0.1696, 0.9995], ["Ga", 0.4959, 0.5062, 0.9989], ["Ga", 0.6688, 0.8463, 0.003], ["Ga", 0.5173, 0.0094, 0.9995], ["Ga", 0.6679, 0.3439, 0.0073], ["Ga", 0.8297, 0.679, 0.9931], ["Ga", 0.8196, 0.1563, 0.0016], ["N", 0.1625, 0.6652, 0.0128], ["N", 0.3415, 0.999, 0.0128], ["N", 0.1749, 0.1723, 0.0132], ["N", 0.33, 0.5017, 0.0153], ["N", 0.4986, 0.8364, 0.0146], ["N", 0.5014, 0.3433, 0.0143], ["N", 0.6663, 0.6739, 0.012], ["N", 0.8406, 0.0022, 0.0149], ["N", 0.6666, 0.1785, 0.0165], ["N", 0.8367, 0.5125, 0.0115], ["N", 0.0006, 0.8376, 0.0116], ["N", 0.9925, 0.3269, 0.0121], ["Ga", 0.166, 0.6654, 0.0556], ["Ga", 0.3357, 0.0012, 0.0554], ["Ga", 0.1673, 0.1675, 0.0546], ["Ga", 0.333, 0.4992, 0.0558], ["Ga", 0.4997, 0.8335, 0.0561], ["Ga", 0.4985, 0.3347, 0.056], ["Ga", 0.6669, 0.6667, 0.0543], ["Ga", 0.8353, 0.0003, 0.056], ["Ga", 0.6667, 0.1672, 0.0572], ["Ga", 0.8361, 0.5042, 0.0548], ["Ga", 0.9978, 0.8338, 0.0545], ["Ga", 0.9996, 0.3324, 0.0545], ["N", 0.0, 0.5, 0.0688], ["N", 0.1667, 0.8333, 0.0688], ["N", 0.0, 0.0, 0.0688], ["N", 0.1667, 0.3333, 0.0688], ["N", 0.3333, 0.6667, 0.0688], ["N", 0.3333, 0.1667, 0.0688], ["N", 0.5, 0.5, 0.0688], ["N", 0.6667, 0.8333, 0.0688], ["N", 0.5, 0.0, 0.0688], ["N", 0.6667, 0.3333, 0.0688], ["N", 0.8333, 0.6667, 0.0688], ["N", 0.8333, 0.1667, 0.0688], ["Ga", 0.0, 0.5, 0.1104], ["Ga", 0.1667, 0.8333, 0.1104], ["Ga", 0.0, 0.0, 0.1104], ["Ga", 0.1667, 0.3333, 0.1104], ["Ga", 0.3333, 0.6667, 0.1104], ["Ga", 0.3333, 0.1667, 0.1104], ["Ga", 0.5, 0.5, 0.1104], ["Ga", 0.6667, 0.8333, 0.1104], ["Ga", 0.5, 0.0, 0.1104], ["Ga", 0.6667, 0.3333, 0.1104], ["Ga", 0.8333, 0.6667, 0.1104], ["Ga", 0.8333, 0.1667, 0.1104], ["N", 0.1667, 0.6667, 0.124], ["N", 0.3333, 1.0, 0.124], ["N", 0.1667, 0.1667, 0.124], ["N", 0.3333, 0.5, 0.124], ["N", 0.5, 0.8333, 0.124], ["N", 0.5, 0.3333, 0.124], ["N", 0.6667, 0.6667, 0.124], ["N", 0.8333, 1.0, 0.124], ["N", 0.6667, 0.1667, 0.124], ["N", 0.8333, 0.5, 0.124], ["N", 0.0, 0.8333, 0.124], ["N", 1.0, 0.3333, 0.124], ["Ga", 0.1667, 0.6667, 0.1656], ["Ga", 0.3333, 1.0, 0.1656], ["Ga", 0.1667, 0.1667, 0.1656], ["Ga", 0.3333, 0.5, 0.1656], ["Ga", 0.5, 0.8333, 0.1656], ["Ga", 0.5, 0.3333, 0.1656], ["Ga", 0.6667, 0.6667, 0.1656], ["Ga", 0.8333, 1.0, 0.1656], ["Ga", 0.6667, 0.1667, 0.1656], ["Ga", 0.8333, 0.5, 0.1656], ["Ga", 0.0, 0.8333, 0.1656], ["Ga", 1.0, 0.3333, 0.1656], ["N", 0.0, 0.5, 0.1792], ["N", 0.1667, 0.8333, 0.1792], ["N", 0.0, 0.0, 0.1792], ["N", 0.1667, 0.3333, 0.1792], ["N", 0.3333, 0.6667, 0.1792], ["N", 0.3333, 0.1667, 0.1792], ["N", 0.5, 0.5, 0.1792], ["N", 0.6667, 0.8333, 0.1792], ["N", 0.5, 0.0, 0.1792], ["N", 0.6667, 0.3333, 0.1792], ["N", 0.8333, 0.6667, 0.1792], ["N", 0.8333, 0.1667, 0.1792], ["Ga", 0.0, 0.5, 0.2208], ["Ga", 0.1667, 0.8333, 0.2208], ["Ga", 0.0, 0.0, 0.2208], ["Ga", 0.1667, 0.3333, 0.2208], ["Ga", 0.3333, 0.6667, 0.2208], ["Ga", 0.3333, 0.1667, 0.2208], ["Ga", 0.5, 0.5, 0.2208], ["Ga", 0.6667, 0.8333, 0.2208], ["Ga", 0.5, 0.0, 0.2208], ["Ga", 0.6667, 0.3333, 0.2208], ["Ga", 0.8333, 0.6667, 0.2208], ["Ga", 0.8333, 0.1667, 0.2208], ["N", 0.1667, 0.6667, 0.2344], ["N", 0.3333, 1.0, 0.2344], ["N", 0.1667, 0.1667, 0.2344], ["N", 0.3333, 0.5, 0.2344], ["N", 0.5, 0.8333, 0.2344], ["N", 0.5, 0.3333, 0.2344], ["N", 0.6667, 0.6667, 0.2344], ["N", 0.8333, 1.0, 0.2344], ["N", 0.6667, 0.1667, 0.2344], ["N", 0.8333, 0.5, 0.2344], ["N", 0.0, 0.8333, 0.2344], ["N", 1.0, 0.3333, 0.2344], ["H", 0.3333, 1.0, 0.256], ["H", 0.1667, 0.1667, 0.256], ["H", 0.3333, 0.5, 0.256], ["H", 0.5, 0.8333, 0.256], ["H", 0.6667, 0.6667, 0.256], ["H", 0.6667, 0.1667, 0.256], ["H", 0.8333, 0.5, 0.256], ["H", 0.0, 0.8333, 0.256], ["H", 1.0, 0.3333, 0.256], ["O", 0.5237, 0.45, 0.7996], ["P", 0.198, 0.2213, 0.72], ["Tb", 0.9425, 0.3029, 0.7179], ["P", 0.4207, 0.5062, 0.8056], ["N", 0.9603, 0.0029, 0.8048], ["O", 0.537, 0.6943, 0.7308], ["O", 0.3344, 0.4181, 0.8317], ["O", 0.0232, 0.7104, 0.827], ["O", 0.8347, 0.4684, 0.7932], ["O", 0.3175, 0.482, 0.7812], ["Tb", 0.7971, 0.0005, 0.659], ["Tb", 0.442, 0.7887, 0.9077], ["Tb", 0.099, 0.7157, 0.7373], ["N", 0.1664, 0.0368, 0.9059], ["N", 0.2096, 0.1351, 0.6944], ["N", 0.6728, 0.0305, 0.9731], ["O", 0.843, 0.2617, 0.7576], ["O", 0.1546, 0.3653, 0.6374], ["O", 0.9411, 0.2485, 0.6683], ["P", 0.6799, 0.4262, 0.7041], ["N", 0.2964, 0.8766, 0.8915], ["O", 0.7899, 0.7279, 0.8378], ["O", 0.7493, 0.3148, 0.8636], ["O", 0.0816, 0.492, 0.7438], ["O", 0.0195, 0.0419, 0.9599], ["Tb", 0.9559, 0.6231, 0.9324], ["O", 0.8051, 0.397, 0.6976], ["O", 0.525, 0.0767, 0.7471], ["N", 0.4461, 0.1108, 0.8601], ["N", 0.5417, 0.3176, 0.6873], ["N", 0.6735, 0.0913, 0.6292], ["P", 0.1665, 0.7125, 0.8226], ["O", 0.7456, 0.5844, 0.6965], ["O", 0.9495, 0.003, 0.8789], ["N", 0.013, 0.7714, 0.8891], ["Tb", 0.3756, 0.2123, 0.8275], ["O", 0.509, 0.8436, 0.7739], ["N", 0.6921, 0.9408, 0.8138], ["Tb", 0.7931, 0.6457, 0.7954], ["O", 0.8154, 0.6261, 0.6339], ["O", 0.704, 0.7784, 0.7748], ["N", 0.8866, 0.2066, 0.8158], ["O", 0.2324, 0.9344, 0.7489], ["Tb", 0.3226, 0.564, 0.7368], ["O", 0.8251, 0.0787, 0.9279], ["Tb", 0.0939, 0.0084, 0.7674], ["P", 0.1588, 0.8802, 0.9043], ["P", 0.7, 0.0882, 0.9404], ["O", 0.9855, 0.9983, 0.6381], ["O", 0.3027, 0.7379, 0.7216], ["P", 0.4903, 0.6719, 0.6463], ["O", 0.9944, 0.4855, 0.9591], ["N", 0.1472, 0.7891, 0.6395], ["O", 0.2817, 0.2113, 0.7458], ["O", 0.0524, 0.1771, 0.7328], ["O", 0.0748, 0.7704, 0.6943], ["O", 0.3284, 0.5434, 0.9186], ["Tb", 0.1393, 0.965, 0.6607], ["O", 0.1818, 0.7036, 0.7898], ["Tb", 0.3732, 0.9532, 0.7843], ["N", 0.4312, 0.9837, 0.685], ["Tb", 0.6571, 0.1309, 0.8378], ["Tb", 0.6679, 0.281, 0.7686], ["N", 0.2984, 0.8526, 0.8336], ["Tb", 0.2219, 0.469, 0.8701], ["Tb", 0.3667, 0.3446, 0.6671], ["N", 0.532, 0.9312, 0.8657], ["O", 0.4765, 0.3462, 0.9087], ["O", 0.1059, 0.499, 0.6775], ["O", 0.3448, 0.163, 0.6384], ["N", 0.4636, 0.5058, 0.9595], ["Tb", 0.5433, 0.9012, 0.7208], ["P", 0.1095, 0.1168, 0.884], ["O", 0.1753, 0.1269, 0.8542], ["Tb", 0.7475, 0.7633, 0.7243], ["P", 0.0455, 0.3871, 0.6539], ["Tb", 0.2873, 0.2379, 0.9349], ["O", 0.4484, 0.6746, 0.6777], ["O", 0.2363, 0.04, 0.8016], ["Tb", 0.8939, 0.908, 0.9258], ["O", 0.1519, 0.8322, 0.9359], ["N", 0.4711, 0.5224, 0.6371], ["P", 0.3291, 0.5186, 0.951], ["O", 0.3862, 0.1681, 0.9631], ["O", 0.263, 0.3765, 0.7091], ["Tb", 0.0, 0.3258, 0.9283], ["N", 0.6357, 0.8025, 0.6373], ["O", 0.7702, 0.4968, 0.9048], ["N", 0.5109, 0.6731, 0.8129], ["N", 0.1882, 0.3741, 0.9592], ["Tb", 0.0071, 0.8917, 0.844], ["O", 0.5338, 0.16, 0.8041], ["O", 0.7512, 0.2475, 0.9374], ["Tb", 0.5408, 0.1522, 0.6561], ["Tb", 0.603, 0.2555, 0.8997], ["Tb", 0.2834, 0.7557, 0.6724], ["P", 0.3926, 0.9457, 0.8629], ["Tb", 0.9125, 0.5325, 0.8673], ["O", 0.342, 0.6602, 0.9629], ["Tb", 0.9986, 0.4167, 0.7876], ["O", 0.3614, 0.6865, 0.6324], ["O", 0.5637, 0.0134, 0.9237], ["O", 0.0415, 0.4817, 0.8951], ["Tb", 0.384, 0.0999, 0.7185], ["Tb", 0.9352, 0.6046, 0.6636], ["O", 0.127, 0.565, 0.8355], ["P", 0.8581, 0.0569, 0.8098], ["O", 0.4127, 0.6508, 0.8714], ["O", 0.9681, 0.4411, 0.634], ["N", 0.135, 0.2582, 0.8977], ["O", 0.6594, 0.7692, 0.905], ["P", 0.6003, 0.8045, 0.7919], ["N", 0.7547, 0.9496, 0.7044], ["O", 0.6502, 0.4134, 0.7366], ["Tb", 0.6219, 0.5656, 0.9227], ["N", 0.8191, 0.6951, 0.9533], ["O", 0.9358, 0.773, 0.7581], ["Tb", 0.6221, 0.7798, 0.8561]]}, "structure_after_r2scan": {"lattice_angstrom": [[9.567, 5.524, 0.0], [-9.567, 5.524, 0.0], [0.0, 0.0, 47.06]], "sites_fractional": [["Ga", 0.9959, 0.4909, 0.5944], ["Ga", 0.1639, 0.8221, 0.6009], ["Ga", 0.9929, 0.9951, 0.5983], ["Ga", 0.163, 0.3334, 0.5962], ["Ga", 0.3329, 0.6663, 0.5942], ["Ga", 0.333, 0.1609, 0.5988], ["Ga", 0.4986, 0.5003, 0.5963], ["Ga", 0.6592, 0.8221, 0.5984], ["Ga", 0.5204, 0.0055, 0.5973], ["Ga", 0.667, 0.334, 0.5878], ["Ga", 0.8316, 0.6653, 0.5971], ["Ga", 0.8084, 0.1554, 0.5975], ["N", 0.1621, 0.6585, 0.5826], ["N", 0.338, 0.9955, 0.5857], ["N", 0.1662, 0.165, 0.5852], ["N", 0.3277, 0.4959, 0.5816], ["N", 0.5005, 0.833, 0.582], ["N", 0.4959, 0.3306, 0.5834], ["N", 0.6657, 0.6627, 0.5818], ["N", 0.8261, 0.9947, 0.5842], ["N", 0.6634, 0.17, 0.5774], ["N", 0.8356, 0.4996, 0.5814], ["N", 0.0014, 0.8332, 0.5838], ["N", 0.9896, 0.3197, 0.5833], ["Ga", 0.1665, 0.6669, 0.5412], ["Ga", 0.3344, 0.9987, 0.5431], ["Ga", 0.1662, 0.166, 0.5423], ["Ga", 0.3323, 0.4996, 0.5408], ["Ga", 0.5011, 0.8341, 0.5411], ["Ga", 0.4972, 0.3328, 0.5407], ["Ga", 0.6671, 0.6672, 0.5413], ["Ga", 0.8321, 0.9986, 0.5423], ["Ga", 0.6664, 0.1654, 0.5381], ["Ga", 0.8354, 0.5022, 0.5399], ["Ga", 0.0008, 0.8337, 0.5424], ["Ga", 0.9982, 0.3305, 0.5414], ["N", 0.0, 0.5, 0.5274], ["N", 0.1667, 0.8333, 0.5274], ["N", 0.0, 0.0, 0.5274], ["N", 0.1667, 0.3333, 0.5274], ["N", 0.3333, 0.6667, 0.5274], ["N", 0.3333, 0.1667, 0.5274], ["N", 0.5, 0.5, 0.5274], ["N", 0.6667, 0.8333, 0.5274], ["N", 0.5, 0.0, 0.5274], ["N", 0.6667, 0.3333, 0.5274], ["N", 0.8333, 0.6667, 0.5274], ["N", 0.8333, 0.1667, 0.5274], ["Ga", 0.0, 0.5, 0.4858], ["Ga", 0.1667, 0.8333, 0.4858], ["Ga", 0.0, 0.0, 0.4858], ["Ga", 0.1667, 0.3333, 0.4858], ["Ga", 0.3333, 0.6667, 0.4858], ["Ga", 0.3333, 0.1667, 0.4858], ["Ga", 0.5, 0.5, 0.4858], ["Ga", 0.6667, 0.8333, 0.4858], ["Ga", 0.5, 0.0, 0.4858], ["Ga", 0.6667, 0.3333, 0.4858], ["Ga", 0.8333, 0.6667, 0.4858], ["Ga", 0.8333, 0.1667, 0.4858], ["N", 0.1667, 0.6667, 0.4722], ["N", 0.3333, 1.0, 0.4722], ["N", 0.1667, 0.1667, 0.4722], ["N", 0.3333, 0.5, 0.4722], ["N", 0.5, 0.8333, 0.4722], ["N", 0.5, 0.3333, 0.4722], ["N", 0.6667, 0.6667, 0.4722], ["N", 0.8333, 1.0, 0.4722], ["N", 0.6667, 0.1667, 0.4722], ["N", 0.8333, 0.5, 0.4722], ["N", 0.0, 0.8333, 0.4722], ["N", 1.0, 0.3333, 0.4722], ["Ga", 0.1667, 0.6667, 0.4306], ["Ga", 0.3333, 1.0, 0.4306], ["Ga", 0.1667, 0.1667, 0.4306], ["Ga", 0.3333, 0.5, 0.4306], ["Ga", 0.5, 0.8333, 0.4306], ["Ga", 0.5, 0.3333, 0.4306], ["Ga", 0.6667, 0.6667, 0.4306], ["Ga", 0.8333, 1.0, 0.4306], ["Ga", 0.6667, 0.1667, 0.4306], ["Ga", 0.8333, 0.5, 0.4306], ["Ga", 0.0, 0.8333, 0.4306], ["Ga", 1.0, 0.3333, 0.4306], ["N", 0.0, 0.5, 0.417], ["N", 0.1667, 0.8333, 0.417], ["N", 0.0, 0.0, 0.417], ["N", 0.1667, 0.3333, 0.417], ["N", 0.3333, 0.6667, 0.417], ["N", 0.3333, 0.1667, 0.417], ["N", 0.5, 0.5, 0.417], ["N", 0.6667, 0.8333, 0.417], ["N", 0.5, 0.0, 0.417], ["N", 0.6667, 0.3333, 0.417], ["N", 0.8333, 0.6667, 0.417], ["N", 0.8333, 0.1667, 0.417], ["Ga", 0.0, 0.5, 0.3755], ["Ga", 0.1667, 0.8333, 0.3755], ["Ga", 0.0, 0.0, 0.3755], ["Ga", 0.1667, 0.3333, 0.3755], ["Ga", 0.3333, 0.6667, 0.3755], ["Ga", 0.3333, 0.1667, 0.3755], ["Ga", 0.5, 0.5, 0.3755], ["Ga", 0.6667, 0.8333, 0.3755], ["Ga", 0.5, 0.0, 0.3755], ["Ga", 0.6667, 0.3333, 0.3755], ["Ga", 0.8333, 0.6667, 0.3755], ["Ga", 0.8333, 0.1667, 0.3755], ["N", 0.1667, 0.6667, 0.3619], ["N", 0.3333, 1.0, 0.3619], ["N", 0.1667, 0.1667, 0.3619], ["N", 0.3333, 0.5, 0.3619], ["N", 0.5, 0.8333, 0.3619], ["N", 0.5, 0.3333, 0.3619], ["N", 0.6667, 0.6667, 0.3619], ["N", 0.8333, 1.0, 0.3619], ["N", 0.6667, 0.1667, 0.3619], ["N", 0.8333, 0.5, 0.3619], ["N", 0.0, 0.8333, 0.3619], ["N", 1.0, 0.3333, 0.3619], ["H", 0.3333, 1.0, 0.3402], ["H", 0.1667, 0.1667, 0.3402], ["H", 0.3333, 0.5, 0.3402], ["H", 0.5, 0.8333, 0.3402], ["H", 0.6667, 0.6667, 0.3402], ["H", 0.6667, 0.1667, 0.3402], ["H", 0.8333, 0.5, 0.3402], ["H", 0.0, 0.8333, 0.3402], ["H", 1.0, 0.3333, 0.3402], ["Ga", 0.9977, 0.4936, 0.9979], ["Ga", 0.1692, 0.8358, 0.0038], ["Ga", 0.0102, 0.0096, 0.9978], ["Ga", 0.1691, 0.3346, 0.9991], ["Ga", 0.3345, 0.6674, 0.0021], ["Ga", 0.3447, 0.169, 0.9995], ["Ga", 0.4983, 0.5064, 0.9991], ["Ga", 0.6705, 0.8493, 0.0008], ["Ga", 0.5171, 0.007, 0.9992], ["Ga", 0.6681, 0.3415, 0.0061], ["Ga", 0.8305, 0.6779, 0.9934], ["Ga", 0.8217, 0.1546, 0.0016], ["N", 0.1642, 0.665, 0.0127], ["N", 0.3418, 0.9977, 0.0129], ["N", 0.1774, 0.1717, 0.0133], ["N", 0.3314, 0.5015, 0.0154], ["N", 0.499, 0.8349, 0.0146], ["N", 0.5034, 0.3432, 0.0146], ["N", 0.6673, 0.6758, 0.0119], ["N", 0.8424, 0.0013, 0.0152], ["N", 0.6676, 0.1766, 0.0159], ["N", 0.8372, 0.5099, 0.0117], ["N", 0.0024, 0.8369, 0.0119], ["N", 0.9944, 0.3256, 0.0124], ["Ga", 0.1662, 0.6657, 0.0552], ["Ga", 0.3354, 0.0005, 0.0551], ["Ga", 0.1677, 0.1675, 0.0544], ["Ga", 0.3331, 0.4993, 0.0556], ["Ga", 0.5, 0.8332, 0.0557], ["Ga", 0.4991, 0.3349, 0.0558], ["Ga", 0.667, 0.6678, 0.0539], ["Ga", 0.8351, 0.9996, 0.0558], ["Ga", 0.6667, 0.1672, 0.0567], ["Ga", 0.8357, 0.5038, 0.0544], ["Ga", 0.9983, 0.8337, 0.0542], ["Ga", 0.9997, 0.332, 0.0544], ["N", 0.0, 0.5, 0.0688], ["N", 0.1667, 0.8333, 0.0688], ["N", 0.0, 0.0, 0.0688], ["N", 0.1667, 0.3333, 0.0688], ["N", 0.3333, 0.6667, 0.0688], ["N", 0.3333, 0.1667, 0.0688], ["N", 0.5, 0.5, 0.0688], ["N", 0.6667, 0.8333, 0.0688], ["N", 0.5, 0.0, 0.0688], ["N", 0.6667, 0.3333, 0.0688], ["N", 0.8333, 0.6667, 0.0688], ["N", 0.8333, 0.1667, 0.0688], ["Ga", 0.0, 0.5, 0.1104], ["Ga", 0.1667, 0.8333, 0.1104], ["Ga", 0.0, 0.0, 0.1104], ["Ga", 0.1667, 0.3333, 0.1104], ["Ga", 0.3333, 0.6667, 0.1104], ["Ga", 0.3333, 0.1667, 0.1104], ["Ga", 0.5, 0.5, 0.1104], ["Ga", 0.6667, 0.8333, 0.1104], ["Ga", 0.5, 0.0, 0.1104], ["Ga", 0.6667, 0.3333, 0.1104], ["Ga", 0.8333, 0.6667, 0.1104], ["Ga", 0.8333, 0.1667, 0.1104], ["N", 0.1667, 0.6667, 0.124], ["N", 0.3333, 1.0, 0.124], ["N", 0.1667, 0.1667, 0.124], ["N", 0.3333, 0.5, 0.124], ["N", 0.5, 0.8333, 0.124], ["N", 0.5, 0.3333, 0.124], ["N", 0.6667, 0.6667, 0.124], ["N", 0.8333, 1.0, 0.124], ["N", 0.6667, 0.1667, 0.124], ["N", 0.8333, 0.5, 0.124], ["N", 0.0, 0.8333, 0.124], ["N", 1.0, 0.3333, 0.124], ["Ga", 0.1667, 0.6667, 0.1656], ["Ga", 0.3333, 1.0, 0.1656], ["Ga", 0.1667, 0.1667, 0.1656], ["Ga", 0.3333, 0.5, 0.1656], ["Ga", 0.5, 0.8333, 0.1656], ["Ga", 0.5, 0.3333, 0.1656], ["Ga", 0.6667, 0.6667, 0.1656], ["Ga", 0.8333, 1.0, 0.1656], ["Ga", 0.6667, 0.1667, 0.1656], ["Ga", 0.8333, 0.5, 0.1656], ["Ga", 0.0, 0.8333, 0.1656], ["Ga", 1.0, 0.3333, 0.1656], ["N", 0.0, 0.5, 0.1792], ["N", 0.1667, 0.8333, 0.1792], ["N", 0.0, 0.0, 0.1792], ["N", 0.1667, 0.3333, 0.1792], ["N", 0.3333, 0.6667, 0.1792], ["N", 0.3333, 0.1667, 0.1792], ["N", 0.5, 0.5, 0.1792], ["N", 0.6667, 0.8333, 0.1792], ["N", 0.5, 0.0, 0.1792], ["N", 0.6667, 0.3333, 0.1792], ["N", 0.8333, 0.6667, 0.1792], ["N", 0.8333, 0.1667, 0.1792], ["Ga", 0.0, 0.5, 0.2208], ["Ga", 0.1667, 0.8333, 0.2208], ["Ga", 0.0, 0.0, 0.2208], ["Ga", 0.1667, 0.3333, 0.2208], ["Ga", 0.3333, 0.6667, 0.2208], ["Ga", 0.3333, 0.1667, 0.2208], ["Ga", 0.5, 0.5, 0.2208], ["Ga", 0.6667, 0.8333, 0.2208], ["Ga", 0.5, 0.0, 0.2208], ["Ga", 0.6667, 0.3333, 0.2208], ["Ga", 0.8333, 0.6667, 0.2208], ["Ga", 0.8333, 0.1667, 0.2208], ["N", 0.1667, 0.6667, 0.2344], ["N", 0.3333, 1.0, 0.2344], ["N", 0.1667, 0.1667, 0.2344], ["N", 0.3333, 0.5, 0.2344], ["N", 0.5, 0.8333, 0.2344], ["N", 0.5, 0.3333, 0.2344], ["N", 0.6667, 0.6667, 0.2344], ["N", 0.8333, 1.0, 0.2344], ["N", 0.6667, 0.1667, 0.2344], ["N", 0.8333, 0.5, 0.2344], ["N", 0.0, 0.8333, 0.2344], ["N", 1.0, 0.3333, 0.2344], ["H", 0.3333, 1.0, 0.256], ["H", 0.1667, 0.1667, 0.256], ["H", 0.3333, 0.5, 0.256], ["H", 0.5, 0.8333, 0.256], ["H", 0.6667, 0.6667, 0.256], ["H", 0.6667, 0.1667, 0.256], ["H", 0.8333, 0.5, 0.256], ["H", 0.0, 0.8333, 0.256], ["H", 1.0, 0.3333, 0.256], ["O", 0.5388, 0.4518, 0.799], ["P", 0.1929, 0.2124, 0.7217], ["Tb", 0.9491, 0.3008, 0.719], ["P", 0.4353, 0.5065, 0.806], ["N", 0.9664, 0.001, 0.8062], ["O", 0.5397, 0.6938, 0.7308], ["O", 0.3517, 0.4178, 0.8322], ["O", 0.0329, 0.6993, 0.8295], ["O", 0.8354, 0.4631, 0.7953], ["O", 0.3315, 0.4827, 0.782], ["Tb", 0.7886, 0.9936, 0.6589], ["Tb", 0.4493, 0.7813, 0.9085], ["Tb", 0.098, 0.7092, 0.7382], ["N", 0.1726, 0.0317, 0.9064], ["N", 0.2091, 0.1326, 0.6954], ["N", 0.6752, 0.0189, 0.9736], ["O", 0.8429, 0.2598, 0.7585], ["O", 0.1496, 0.3621, 0.6375], ["O", 0.9365, 0.245, 0.6686], ["P", 0.6843, 0.4285, 0.7056], ["N", 0.2989, 0.8674, 0.8927], ["O", 0.8025, 0.7237, 0.8385], ["O", 0.7508, 0.3083, 0.8651], ["O", 0.0847, 0.489, 0.745], ["O", 0.0245, 0.0402, 0.9602], ["Tb", 0.9585, 0.6181, 0.9329], ["O", 0.806, 0.3947, 0.6992], ["O", 0.5253, 0.0753, 0.7482], ["N", 0.447, 0.1022, 0.8612], ["N", 0.5419, 0.3178, 0.6901], ["N", 0.6703, 0.0915, 0.6292], ["P", 0.1754, 0.7036, 0.824], ["O", 0.7505, 0.5844, 0.6958], ["O", 0.9559, 0.9946, 0.8785], ["N", 0.0162, 0.7653, 0.891], ["Tb", 0.3788, 0.205, 0.8282], ["O", 0.5125, 0.8399, 0.7751], ["N", 0.6994, 0.9419, 0.8143], ["Tb", 0.7859, 0.637, 0.7959], ["O", 0.8183, 0.6223, 0.6337], ["O", 0.7136, 0.7863, 0.7741], ["N", 0.896, 0.2077, 0.8177], ["O", 0.2331, 0.9275, 0.7502], ["Tb", 0.3248, 0.5614, 0.7382], ["O", 0.8262, 0.0716, 0.9278], ["Tb", 0.0912, 0.9995, 0.7683], ["P", 0.1638, 0.8744, 0.9056], ["P", 0.7034, 0.0812, 0.9411], ["O", 0.9802, 0.9939, 0.6378], ["O", 0.3071, 0.7371, 0.722], ["P", 0.4842, 0.651, 0.646], ["O", 0.9975, 0.4796, 0.9597], ["N", 0.1506, 0.7903, 0.6398], ["O", 0.2803, 0.2052, 0.747], ["O", 0.0465, 0.162, 0.7347], ["O", 0.0829, 0.7706, 0.6946], ["O", 0.332, 0.5347, 0.9189], ["Tb", 0.1383, 0.9674, 0.6606], ["O", 0.1871, 0.6963, 0.7911], ["Tb", 0.3744, 0.9452, 0.7855], ["N", 0.441, 0.9822, 0.6854], ["Tb", 0.6597, 0.1262, 0.8384], ["Tb", 0.6676, 0.2819, 0.7692], ["N", 0.3074, 0.8439, 0.8349], ["Tb", 0.2318, 0.4619, 0.87], ["Tb", 0.3703, 0.3569, 0.6704], ["N", 0.5373, 0.9257, 0.8672], ["O", 0.4776, 0.3406, 0.9086], ["O", 0.1019, 0.4953, 0.6778], ["O", 0.3453, 0.163, 0.6392], ["N", 0.4682, 0.5041, 0.9599], ["Tb", 0.5486, 0.9033, 0.723], ["P", 0.1136, 0.1103, 0.8845], ["O", 0.1828, 0.1285, 0.855], ["Tb", 0.7501, 0.7604, 0.7247], ["P", 0.041, 0.3831, 0.6543], ["Tb", 0.2902, 0.2339, 0.9352], ["O", 0.4357, 0.6256, 0.6774], ["O", 0.2302, 0.0231, 0.8043], ["Tb", 0.9005, 0.9027, 0.9254], ["O", 0.1566, 0.8302, 0.9376], ["N", 0.4694, 0.5069, 0.6347], ["P", 0.3325, 0.5143, 0.9513], ["O", 0.3992, 0.1694, 0.9638], ["O", 0.2491, 0.3675, 0.7114], ["Tb", 0.003, 0.3198, 0.9281], ["N", 0.6271, 0.7901, 0.6382], ["O", 0.772, 0.4902, 0.9057], ["N", 0.528, 0.6728, 0.8134], ["N", 0.1918, 0.3705, 0.9596], ["Tb", 0.0239, 0.891, 0.8427], ["O", 0.5339, 0.1551, 0.8048], ["O", 0.7551, 0.2406, 0.9399], ["Tb", 0.542, 0.1562, 0.657], ["Tb", 0.6041, 0.2464, 0.9009], ["Tb", 0.2854, 0.7543, 0.6731], ["P", 0.3965, 0.938, 0.8642], ["Tb", 0.9172, 0.5275, 0.8675], ["O", 0.3457, 0.6571, 0.9625], ["Tb", 0.9996, 0.4134, 0.7893], ["O", 0.3578, 0.6743, 0.6334], ["O", 0.5667, 0.0105, 0.9246], ["O", 0.0462, 0.4752, 0.8952], ["Tb", 0.3798, 0.0907, 0.719], ["Tb", 0.9359, 0.6016, 0.6648], ["O", 0.1391, 0.5559, 0.8362], ["P", 0.8669, 0.0581, 0.8111], ["O", 0.4275, 0.6434, 0.8721], ["O", 0.9642, 0.4378, 0.6343], ["N", 0.1353, 0.2492, 0.8985], ["O", 0.6674, 0.7707, 0.9064], ["P", 0.6097, 0.8063, 0.7926], ["N", 0.7551, 0.9457, 0.7043], ["O", 0.6633, 0.4303, 0.7382], ["Tb", 0.6244, 0.5616, 0.9223], ["N", 0.8193, 0.6897, 0.9539], ["O", 0.9376, 0.7661, 0.7588], ["Tb", 0.6368, 0.7818, 0.8571]]}, "definitions": "The barrier for holes is the channel's valence edge less the insulator's, and that for electrons is the insulator's conduction edge less the channel's. By our own rule, the glass's valence edge passes over one filled level for every 20 anions, which in oxides usually puts it 0.2 to 0.7 eV under the highest, and with nitrogen can put it further. Its conduction edge passes over up to as many empty levels that are spread over fewer than ten atoms.", "run_times": ["r²SCAN and HSE06 on the channel's crystal in our DFT code (4 atoms): 11 s on 16 vCPUs (Intel Xeon).", "melt, quench and vibrations of the glass with PET-MAD, 6 runs (103 atoms): 899 to 2,210 s each on 4 vCPUs (AMD EPYC, Intel Xeon).", "r²SCAN relaxation of the glass in our DFT code, 6 runs (103 atoms): 156 to 499 s each on 16 vCPUs (AMD EPYC, Intel Xeon).", "levels of the glass in our DFT code, once with HSE06 and twice with dielectric-dependent PBE0, 6 runs (103 atoms): 194 to 266 s each on 16 vCPUs (AMD EPYC).", "melt and quench of the insulator on the channel with PET-MAD, 10 runs (286 atoms): 1,397 to 1,764 s each on 16 vCPUs (AMD EPYC).", "r²SCAN relaxation of the stack in our DFT code, 10 runs (376 atoms): 423 to 1,496 s each on 16 vCPUs (AMD EPYC, Intel Xeon)."]}